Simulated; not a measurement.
{"formula": "NbNi14Al", "space_group": "P4/mmm", "property": "electric field gradients and quadrupole couplings", "method": {"name": "r²SCAN", "program": "our DFT code", "known_error": "In our tests on 74 crystals, none a known magnet or with a U, 83 quadrupole couplings lay typically 10% from the measured ones, but small ones can be far off, and in four salts with nearly degenerate d orbitals Fe's Mössbauer splittings were mostly 1.6 to 3 times too large."}, "notes": ["The gradients are for atoms at rest. Vzz is the tensor's principal value of largest size. A coupling is the size of eQVzz/h, for the isotope's tabulated quadrupole moment Q (Stone, IAEA, INDC(NDS)-0833, 2021). A site's number counts its element's sites in the structure's order.", "The gradients are those of the magnetic state, whose order, uneven filling of the orbitals or slight distortion can give a site a gradient or an asymmetry that the structure's symmetry forbids. Where it makes a site's atoms differ, the largest is given. An NQR line leaves out the hyperfine field of that order, which would split it.", "The remaining notes are on the crystal's structure and ground state.", "r²SCAN can give a metal moments that are too large, or that the real one lacks, and can choose the wrong order."], "caution": "Some of these results are doubtful; see the notes after them.", "values": {"sites": {"Nb": {"Vzz_1e21_V_per_m2": -2.81, "asymmetry": 0.0, "isotope": "93Nb", "quadrupole_coupling_size_MHz": 21.8, "highest_NQR_line_MHz": 3.63}, "Ni1": {"Vzz_1e21_V_per_m2": 2.73, "asymmetry": 0.0, "isotope": "61Ni", "quadrupole_coupling_size_MHz": 10.7, "highest_NQR_line_MHz": 5.35}, "Ni2": {"Vzz_1e21_V_per_m2": -2.37, "asymmetry": 0.0, "isotope": "61Ni", "quadrupole_coupling_size_MHz": 9.28, "highest_NQR_line_MHz": 4.64}, "Ni3": {"Vzz_1e21_V_per_m2": -1.76, "asymmetry": 0.47, "isotope": "61Ni", "quadrupole_coupling_size_MHz": 6.91, "highest_NQR_line_MHz": 3.58}, "Ni4": {"Vzz_1e21_V_per_m2": 4.29, "asymmetry": 0.6, "isotope": "61Ni", "quadrupole_coupling_size_MHz": 16.8, "highest_NQR_line_MHz": 8.89}, "Ni5": {"Vzz_1e21_V_per_m2": -0.74, "asymmetry": 0.71, "isotope": "61Ni", "quadrupole_coupling_size_MHz": 2.88, "highest_NQR_line_MHz": 1.56}, "Al": {"Vzz_1e21_V_per_m2": -0.08, "asymmetry": 0.0, "Vzz_axis": "along c", "isotope": "27Al", "quadrupole_coupling_size_MHz": 0.266, "highest_NQR_line_MHz": 0.08}}}, "structure": {"cell": {"a": 5.003, "c": 7.052}, "sites": [["Nb", "1a", 0, 0, 0], ["Ni", "1b", 0, 0, 0.5], ["Ni", "1d", 0.5, 0.5, 0.5], ["Ni", "2e", 0, 0.5, 0.5], ["Ni", "2f", 0, 0.5, 0], ["Ni", "8r", 0.2525, 0.2525, 0.2574], ["Al", "1c", 0.5, 0.5, 0]], "relaxed_in": "r²SCAN", "starting_structure": "a calculated one from the Alexandria database"}, "ground_state": {"method": "r²SCAN", "program": "our DFT code", "energy_above_hull_meV_per_atom": 47, "magnetic_order": "ferromagnetic"}, "notes_on_the_results": {"notes": ["By Löwdin's projections, Al's p orbital along the axis of Vzz holds 0.92 electrons, and the two across it 0.90 each on average. These counts move charge from anions to cations, so they compare only between sites with like neighbours, and to about 0.03 electron. In our tests an imbalance of under 0.2 electron followed the gradient poorly.", "The gradient at Ni1, Ni2, Ni3, Ni4 and Ni5 is less sure than the known error says. In our repeats of gradients over 0.3 × 10²¹ V/m² that passed our other checks, our DFT code's and VASP's sizes differed by over a quarter at 17 of 48 sites of Ni and 12 of 44 of Ir, against 4% of all others.", "At Nb, Ni1, Ni2, Ni3, Ni4 and Ni5, a coarser mesh of k-points may change the gradient by up to a quarter, or by 0.04 × 10²¹ V/m² where it is small."]}, "run_times": {"this_property": ["Our DFT code, r²SCAN single point with electric field gradients, 2 runs (16 atoms, spin-polarised): 51 s (490 k-points) and 88 s (1,134 k-points) on 16 vCPUs (AMD EPYC).", "Our DFT code, r²SCAN single point (16 atoms, 1,176 k-points, spin-polarised): 2.1 min on 16 vCPUs (AMD EPYC).", "Together these used 70 vCPU-minutes."]}}